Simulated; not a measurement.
{"what": "The least recoil energy that knocks I off a surface, as in sputtering and in the ion step of plasma atomic layer etching", "surface": "bare Cu(111), then modified (added I: 4 in the cell, or 6.1 per nm²)", "kick": "It's given to the I atom, along the outward normal.", "series": "Other records change the material, its ending, the modifier, its coverage, the kicked atoms or the angle.", "method": "Born–Oppenheimer molecular dynamics in plane-wave PAW DFT, with r²SCAN in VASP, a cutoff of 400 eV and no dipole correction. It has a shifted 2×2 mesh, Gaussian smearing of 0.2 eV, whose free energy it follows, and the PAW files Cu and I.", "search": "The kicked atoms are given one common velocity, and the rest start still, at 0 K. Velocity Verlet moves them on VASP's forces, with no thermostat and a time step that keeps each move under about 0.1 Å. As bonds stretch, the electrons are solved again from spin-polarised starts, and a lower state is taken. A trial near the threshold then goes back to about where that state became the lower. The energy that it still gains is added to the outward motion of the kicked atoms and their ligands. A trial ends once the leading atom has turned back, or has come clear, with whatever it carries, by 2.5 Å more than the covalent radii's sum and at least 4 Å, or by 0.8 Å less once it's over the whole slab and pulled by under 0.2 eV/Å. One that does neither in 1.6 ps or 700 steps, or that nears the slab's next image, counts as not leaving. One that is clear counts as leaving if it has energy to spare. That is its kinetic energy along the normal, less the binding that remains and the numerical drift of the total energy, of which a hot molecule, or one with atoms that weren't kicked, is charged only its rise's share. The binding comes from the slab and the fragment calculated apart, each neutral and as it stands. Kicks are tried until one that takes it off and one that doesn't lie within 6%. That assumes that a stronger kick never does less, which can fail where the atom runs into others or can take them with it. Where that seemed likely, a weaker kick was tried too.", "limits": "This is one site and one direction, and counts only the first flight. What leaves is taken to be neutral, and the electrons stay in their lowest state that was found. Their total spin is free to change, which a real flight may be too quick for, and would then cost more. There are no vibrations, which would spread the threshold, and no spin–orbit coupling, which would lower it for a heavy open-shell atom. It isn't the ion energy at which sputtering begins, since an ion passes on only part of its energy, and that has to be turned outwards.", "check_against_measurements": "Three thresholds in r²SCAN were checked against electron-beam damage. A threshold's largest part is the energy to free an atom, which was checked by 24 elements' cohesive energies, without zero-point or spin–orbit terms. In r²SCAN those are a mean of 0.36 eV (6%) off, and the differences between elements 0.51 eV (25%), of which 94% have the right sign. The three thresholds meet the marks that were set beforehand, but those differences miss theirs, of 20%, so a comparison between elemental solids is rough. Its bonds to other elements weren't checked.", "slab": "Cu₆₀I₄, over 66 Å². The slab was cut from the bulk crystal, with 5 atomic layers. The lowest 2 are held at the bulk's places. The modified layer is the lowest, in r²SCAN+rVV10 in our DFT code, of those that learned potentials proposed after 10,826 trial structures. A plasma leaves a layer that is less ordered, and often thicker. Its lattice is r²SCAN+rVV10's, from our DFT code. Its free atoms were relaxed in r²SCAN in VASP, to a largest force of 0.04 eV/Å.", "threshold_in_r²SCAN": {"eV": 3.05, "between_eV": [2.938, 3.1], "found": "where the spare energy vanishes, by interpolation", "the_I_leaves_just_above_it_as": "I", "ratio_to_the_frozen_removal_energy": 1.07}, "the_kicked_atoms": {"about": "In r²SCAN, before the kick. Bonds are judged by distance, up to 1.25 times the covalent radii's sum, but none is counted between a compound's cations, and only one for an H on a non-metal. Bader's charges scatter by about 0.1 e between like atoms.", "kicked_mass_Da": 126.9, "depth_of_the_I_under_the_highest_atom_Å": 0.0, "bonds_to_the_rest_Å": {"I–Cu": [2.65, 2.66, 2.66]}, "Bader_charges_e": {"the_kicked_I": -0.28, "mean_of_the_atoms_that_hold_it": {"Cu": 0.08}}}, "frozen_removal_energy": {"about": "The energy to take the kicked atoms far away with every atom frozen, theirs and the slab's, as single points on the r²SCAN structure. The slab and the free atoms are each neutral, and each the lowest that a few starting spins led to. The other methods start from r²SCAN's electronic states, and only rVV10 has long-range dispersion. Nothing relaxes, so it's more than a desorption energy.", "eV": {"r²SCAN": 2.84, "r²SCAN+rVV10": 3.16, "PBEsol": 3.08, "RPBE": 2.09}, "the_methods": "agree that it costs energy", "spread_eV": 1.07, "spread_%_of_r²SCAN's": 37.8, "moments_in_r²SCAN_μB": {"free I": 1, "the slab that is left": 0.01}}, "trials_in_r²SCAN": [{"kick_eV": 2.938, "outcome": "I comes clear, but would fall back", "after_fs": 276, "steps_calculated": 51, "highest_rise_Å": 3.07, "kinetic_energy_along_the_normal_eV": 0.22, "binding_that_remains_eV": 0.38, "spare_eV": -0.1, "gained_by_changes_of_spin_state_eV": 0.03, "drift_of_the_total_energy_%_of_the_kick": -2.1}, {"kick_eV": 3.1, "outcome": "I leaves", "after_fs": 244, "steps_calculated": 46, "highest_rise_Å": 3.07, "binding_that_remains_eV": 0.39, "spare_eV": 0.05, "gained_by_changes_of_spin_state_eV": 0.01, "drift_of_the_total_energy_%_of_the_kick": -3.0}, {"kick_eV": 3.271, "outcome": "I leaves", "after_fs": 223, "steps_calculated": 43, "highest_rise_Å": 3.11, "kinetic_energy_along_the_normal_eV": 0.55, "binding_that_remains_eV": 0.39, "spare_eV": 0.22, "gained_by_changes_of_spin_state_eV": 0.03, "drift_of_the_total_energy_%_of_the_kick": -2.0}, {"kick_eV": 4.273, "outcome": "I leaves", "after_fs": 158, "steps_calculated": 36, "highest_rise_Å": 3.06, "kinetic_energy_along_the_normal_eV": 1.59, "binding_that_remains_eV": 0.43, "spare_eV": 1.22, "gained_by_changes_of_spin_state_eV": 0.01, "drift_of_the_total_energy_%_of_the_kick": -1.5}], "the_slowest_flight_that_left": {"about": "In r²SCAN, after the kick of 3.1 eV. The rise, the kinetic energy and the pull are along the normal, for the centre of mass of the kicked atoms with any ligands that hung on them, less any that have broken away. Their moment is that within the PAW spheres, which hold only part of it.", "columns": ["fs", "rise_Å", "kinetic_energy_eV", "the_cell's_potential_energy_eV", "pull_back_eV_per_Å", "moment_μB"], "rows": [[24.77, 0.52, 2.59, 0.47, 1.44, 0.0], [53.92, 1.05, 1.84, 1.15, 1.3, 0.0], [88.52, 1.57, 1.22, 1.75, 1.03, 0.0], [124.4, 2.02, 0.82, 2.14, 0.75, 0.0], [178.2, 2.55, 0.51, 2.42, 0.45, 0.0], [237.99, 3.02, 2.5, 0.25, 0.0]], "hardest_pull_eV_per_Å": 1.47, "at_a_rise_of_Å": 0.7, "as_I_comes_clear": {"angle_from_the_normal_deg": 0, "kinetic_energy_of_its_sideways_motion_eV": 0.0, "kinetic_energy_of_the_slab_eV": 0.19, "largest_move_of_an_atom_of_the_slab_Å": 0.14}}, "least_energy_of_a_particle_that_could_give_the_kick": {"about": "By the kinematics of one elastic head-on collision, from the r²SCAN threshold. They hold only for one direct hit from behind the atom, as by an electron that has crossed a thin foil, and aren't thresholds for a plasma's ions.", "an_ion_eV": {"He": 25.7, "Ne": 6.43, "Ar": 4.18, "Kr": 3.18, "Xe": 3.05}, "an_electron_keV": 153.0}, "tests_of_the_method": {"The frozen removal energy in r²SCAN on a shifted 4×4 mesh": {"eV": 2.82, "difference_eV": -0.02, "difference_%": -0.7}}, "structure": {"about": "In Å, with atoms counted from 0.", "cell": [[8.721, 0.0, 0.0], [-4.36, 7.553, 0.0], [0.0, 0.0, 24.4]], "symbols": ["Cu", "Cu", "Cu", "Cu", "Cu", "Cu", "Cu", "Cu", "Cu", "Cu", "Cu", "Cu", "Cu", "Cu", "Cu", "Cu", "Cu", "Cu", "Cu", "Cu", "Cu", "Cu", "Cu", "Cu", "Cu", "Cu", "Cu", "Cu", "Cu", "Cu", "Cu", "Cu", "Cu", "Cu", "Cu", "Cu", "Cu", "Cu", "Cu", "Cu", "Cu", "Cu", "Cu", "Cu", "Cu", "Cu", "Cu", "Cu", "Cu", "Cu", "Cu", "Cu", "Cu", "Cu", "Cu", "Cu", "Cu", "Cu", "Cu", "Cu", "I", "I", "I", "I"], "positions": [[-1.454, 2.518, 2.0], [-1.454, 5.035, 2.0], [-3.634, 6.294, 2.0], [0.727, 1.259, 2.0], [0.727, 3.776, 2.0], [2.907, 0.0, 2.0], [2.907, 2.518, 2.0], [2.907, 5.035, 2.0], [0.727, 6.294, 2.0], [5.087, 1.259, 2.0], [5.087, 3.776, 2.0], [7.267, 0.0, 2.0], [-0.727, 1.259, 4.056], [-0.727, 3.776, 4.056], [-2.907, 5.035, 4.056], [1.454, 0.0, 4.056], [1.454, 2.518, 4.056], [-0.727, 6.294, 4.056], [3.634, 1.259, 4.056], [3.634, 3.776, 4.056], [1.454, 5.035, 4.056], [5.814, 0.0, 4.056], [5.814, 2.518, 4.056], [3.634, 6.294, 4.056], [-0.003, -0.004, 6.098], [-0.002, 2.518, 6.107], [-2.183, 3.772, 6.098], [-2.182, 6.294, 6.107], [2.182, 1.257, 6.107], [0.002, 5.033, 6.107], [4.358, -0.004, 6.098], [4.358, 2.518, 6.107], [2.178, 3.772, 6.098], [2.178, 6.294, 6.107], [6.542, 1.257, 6.107], [4.362, 5.034, 6.107], [-3.638, 6.292, 8.179], [0.724, 1.254, 8.141], [-1.458, 2.515, 8.179], [-1.456, 5.03, 8.141], [2.907, -0.004, 8.179], [0.727, 3.772, 8.179], [0.723, 6.292, 8.179], [5.084, 1.254, 8.141], [2.903, 2.515, 8.179], [2.904, 5.03, 8.141], [7.267, -0.004, 8.179], [5.087, 3.772, 8.179], [-2.917, 5.024, 10.206], [1.448, -0.014, 10.206], [-0.737, 1.248, 10.206], [-0.732, 3.762, 10.206], [-0.728, 6.292, 10.211], [1.452, 2.516, 10.211], [1.443, 5.024, 10.206], [5.809, -0.014, 10.206], [3.624, 1.248, 10.206], [3.629, 3.762, 10.206], [3.632, 6.292, 10.211], [5.813, 2.516, 10.211], [2.904, 5.031, 12.43], [-1.457, 5.03, 12.43], [5.084, 1.254, 12.43], [0.723, 1.254, 12.43]], "held_atoms": [0, 1, 2, 3, 4, 5, 6, 7, 8, 9, 10, 11, 12, 13, 14, 15, 16, 17, 18, 19, 20, 21, 22, 23], "kicked_atoms": [60], "direction_of_the_kick": [0, 0, 1], "moves_of_over_0.2_Å_by_the_end_of_the_trial_at_3.1_eV": {"I 60": [0.0, 0.0, 3.07]}}, "run_times": ["r²SCAN relaxation in VASP (64 atoms): 1,462 s on 32 vCPUs (AMD EPYC).", "single point in VASP (r²SCAN), 8 runs (63 to 64 atoms): 178 to 1,139 s each on 32 vCPUs (AMD EPYC, Intel Xeon).", "single points of a free atom or molecule in VASP, in several spin states (r²SCAN) (1 atoms): 58 s on 16 vCPUs (Intel Xeon).", "a leg of a r²SCAN trajectory in VASP, 8 runs (64 atoms): 1,962 to 5,322 s each on 32 vCPUs (AMD EPYC, Intel Xeon).", "single points in VASP (r²SCAN, r²SCAN+rVV10, PBEsol, RPBE), 2 runs (63 to 64 atoms): 481 to 524 s each on 32 vCPUs (AMD EPYC, Intel Xeon).", "single points of a free atom or molecule in VASP, in several spin states (r²SCAN, r²SCAN+rVV10, PBEsol, RPBE) (1 atoms): 73 s on 16 vCPUs (AMD EPYC).", "r²SCAN single point in VASP, with Bader's charges by critic2 (64 atoms): 411 s on 32 vCPUs (AMD EPYC)."]}